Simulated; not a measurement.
{"formula": "C9H6N2O2S", "space_group": "P-1", "property": "electric field gradients and quadrupole couplings", "method": {"name": "r²SCAN+rVV10", "program": "dft", "known_error": "In our tests on 74 crystals, 83 quadrupole couplings of various elements lay typically 10% from the measured ones, and within 25% four times in five, though small ones can be far off."}, "notes": ["The gradients are for atoms at rest. Vzz is the tensor's principal value of largest size. A coupling is the size of eQVzz/h, for the isotope's tabulated quadrupole moment Q (Stone, IAEA, INDC(NDS)-0833, 2021). A site's number counts its element's sites in the structure's order.", "Our tests had no ²H, and no ¹⁴N in a molecule. Where water or a CH₃, NH₃ or NH₄ group turns, a measured coupling is an average, and can be far smaller.", "The remaining notes are on the crystal's structure and ground state.", "In a crystal of molecules, the gap in r²SCAN+rVV10 was typically 35 to 45% narrower than by G₀W₀ in our tests."], "caution": "Some of these results are doubtful; see the notes after them.", "values": {"sites": {"C1": {"Vzz_1e21_V_per_m2": 3.24, "asymmetry": 0.11}, "C2": {"Vzz_1e21_V_per_m2": 3.3, "asymmetry": 0.57}, "C3": {"Vzz_1e21_V_per_m2": 2.48, "asymmetry": 0.64}, "C4": {"Vzz_1e21_V_per_m2": 3.73, "asymmetry": 0.1}, "C5": {"Vzz_1e21_V_per_m2": 3.03, "asymmetry": 0.14}, "C6": {"Vzz_1e21_V_per_m2": 3.5, "asymmetry": 0.21}, "C7": {"Vzz_1e21_V_per_m2": 2.86, "asymmetry": 0.47}, "C8": {"Vzz_1e21_V_per_m2": 3.24, "asymmetry": 0.66}, "C9": {"Vzz_1e21_V_per_m2": -2.21, "asymmetry": 0.38}, "H1": {"Vzz_1e21_V_per_m2": 2.81, "asymmetry": 0.06, "isotope": "2H", "quadrupole_coupling_size_MHz": 0.194, "highest_NQR_line_MHz": 0.149}, "H2": {"Vzz_1e21_V_per_m2": 2.63, "asymmetry": 0.19, "isotope": "2H", "quadrupole_coupling_size_MHz": 0.182, "highest_NQR_line_MHz": 0.145}, "H3": {"Vzz_1e21_V_per_m2": 2.76, "asymmetry": 0.08, "isotope": "2H", "quadrupole_coupling_size_MHz": 0.19, "highest_NQR_line_MHz": 0.146}, "H4": {"Vzz_1e21_V_per_m2": 2.72, "asymmetry": 0.06, "isotope": "2H", "quadrupole_coupling_size_MHz": 0.188, "highest_NQR_line_MHz": 0.144}, "H5": {"Vzz_1e21_V_per_m2": 2.9, "asymmetry": 0.05, "isotope": "2H", "quadrupole_coupling_size_MHz": 0.2, "highest_NQR_line_MHz": 0.153}, "H6": {"Vzz_1e21_V_per_m2": 2.86, "asymmetry": 0.07, "isotope": "2H", "quadrupole_coupling_size_MHz": 0.198, "highest_NQR_line_MHz": 0.152}, "O1": {"Vzz_1e21_V_per_m2": -13.0, "asymmetry": 0.4, "isotope": "17O", "quadrupole_coupling_size_MHz": 8.07, "highest_NQR_line_MHz": 2.35}, "O2": {"Vzz_1e21_V_per_m2": -14.9, "asymmetry": 0.11, "isotope": "17O", "quadrupole_coupling_size_MHz": 9.24, "highest_NQR_line_MHz": 2.77}, "N1": {"Vzz_1e21_V_per_m2": -9.12, "asymmetry": 0.26, "Vzz_axis": "at 58° to its shortest bond (to C)", "isotope": "14N", "quadrupole_coupling_size_MHz": 4.51, "highest_NQR_line_MHz": 3.67}, "N2": {"Vzz_1e21_V_per_m2": -5.62, "asymmetry": 0.33, "Vzz_axis": "at 89° to the line to its nearest atom, an H", "isotope": "14N", "quadrupole_coupling_size_MHz": 2.78, "highest_NQR_line_MHz": 2.31}, "S": {"Vzz_1e21_V_per_m2": -18.9, "asymmetry": 0.95, "isotope": "33S", "quadrupole_coupling_size_MHz": 31.7, "highest_NQR_line_MHz": 18.1}}}, "structure": {"cell": {"a": 4.856, "b": 8.854, "c": 10.457, "alpha": 108.23, "beta": 94.72, "gamma": 98.36}, "sites": [["C", "2i", 0.0471, 0.214, 0.4358], ["C", "2i", 0.0896, 0.0226, 0.1801], ["C", "2i", 0.0939, 0.7713, 0.6807], ["C", "2i", 0.2161, 0.0976, 0.4204], ["C", "2i", 0.2367, 0.9989, 0.2904], ["C", "2i", 0.2734, 0.6526, 0.669], ["C", "2i", 0.2844, 0.3626, 0.0142], ["C", "2i", 0.3849, 0.4883, 0.2496], ["C", "2i", 0.4293, 0.6334, 0.7735], ["H", "2i", 0.0205, 0.2917, 0.5353], ["H", "2i", 0.0857, 0.5478, 0.1235], ["H", "2i", 0.1038, 0.9487, 0.0771], ["H", "2i", 0.2921, 0.5753, 0.5677], ["H", "2i", 0.329, 0.0853, 0.5092], ["H", "2i", 0.3634, 0.9049, 0.2733], ["O", "2i", 0.1753, 0.3396, 0.8984], ["O", "2i", 0.3647, 0.587, 0.358], ["N", "2i", 0.0704, 0.8654, 0.8071], ["N", "2i", 0.231, 0.4746, 0.1284], ["S", "2i", 0.4592, 0.7457, 0.9462]], "relaxed_in": "r²SCAN+rVV10", "starting_structure": "a measured one from the Crystallography Open Database"}, "ground_state": {"method": "r²SCAN+rVV10", "program": "dft", "energy_above_hull_meV_per_atom": 225, "magnetic_order": "none"}, "notes_on_the_results": {"notes": ["By Löwdin's projections, N1's p orbital along the axis of Vzz holds 1.60 electrons, and the two across it 1.16 each on average; N2's p orbital along the axis of Vzz holds 1.54 electrons, and the two across it 1.25 each on average. These counts move charge from anions to cations, so they compare only between sites with like neighbours, and to about 0.03 electron. In our tests such counts followed large changes of a gradient, but not always those of about 10%.", "Where the asymmetry is near 1, Vzz's sign and axis say little.", "The remaining notes are on the crystal's structure and ground state.", "Its volume ends 7% smaller than in the measured structure from which it began. The calculation leaves out thermal and zero-point expansion."]}, "run_times": {"this_property": ["r²SCAN+rVV10 single point with electric field gradients (40 atoms, 112 k-points): 18 s on 16 vCPUs (AMD EPYC).", "r²SCAN+rVV10 single point (40 atoms, 112 k-points): 25 s on 16 vCPUs (AMD EPYC).", "Together these used 11 vCPU-minutes."]}}